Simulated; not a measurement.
{"property": "adsorption energy beyond DFT", "adsorbate": "AlMe3", "adsorbate_name": "trimethylaluminium", "adsorbate_formula": "C3H9Al", "surface": "α-quartz SiO₂(0001) with 9.7 geminal silanols per nm²", "series": ["Adsorption of the methylaluminium chlorides on α-quartz SiO₂(0001) with 9.7 geminal silanols per nm², changing the number of Cl", "Adsorption of compounds of Al on α-quartz SiO₂(0001) with 9.7 geminal silanols per nm², changing the ligands", "Adsorption of the compounds MMe3 on α-quartz SiO₂(0001) with 9.7 geminal silanols per nm², changing the central atom M", "Adsorption of AlMe3 on hydroxylated SiO₂, changing its form and face", "Adsorption of AlMe3 on α-quartz SiO₂(0001), changing how the surface is ended"], "definition": "The energy of the slab with one adsorbate, less those of the relaxed clean slab and the free adsorbate, so that a negative one means binding. It has no zero-point, thermal or spin–orbit term.", "slab": "The slab was cut from the bulk crystal, with five planes of Si. Its lowest layers are held at the bulk's places, and their cut bonds are capped with OH. Its top was annealed with the learned potential PET-MAD-S 1.6, and r²SCAN+rVV10 then chose among several forms. Its cell has 35 Si, 84 O and 28 H, and one adsorbate on one side, which is 0.70 per nm².", "structures": "A value beyond DFT is from single points on r²SCAN+rVV10's lattice and structures, and not at its own minimum. The structure with the adsorbate is the lowest found in which it stays whole, from poses that learned potentials proposed. Its Al is bonded to 1 O of the surface.", "methods": {"RPA": "Exact exchange and the RPA's correlation on PBEsol's orbitals, with PAW, cutoffs of 570 eV for the orbitals and 200 eV for the response, and the DFT code's own corrections for that cutoff and for the mesh. It takes the whole slab, without spin, in a cell 24 Å high, with the Γ point, and the free adsorbate in a box. rSE adds renormalised single excitations.", "CCSD(T)-corrected": "The slab's value in RPA+rSE, plus CCSD(T)'s less RPA+rSE's on the slab's atoms that lie round the adsorbate, which are cut alike from the clean slab. With H on their 10 cut bonds they make a cluster of 3 separate pieces, H8O7Si3, H8O5Si3 and H2O. CCSD(T) is MP2, extrapolated from triple- and quadruple-zeta sets with half of the counterpoise correction, plus its difference from MP2 in the smaller set, with frozen cores, frozen natural orbitals and a tolerance of 1 meV. The sets are correlation-consistent, with diffuse functions on O. The cluster's RPA is extrapolated like its MP2, and its functionals take the larger set.", "the functionals": "Plane-wave PAW DFT, with a dipole correction and Gaussian smearing of 0.01 eV, extrapolated to none. r²SCAN+rVV10 relaxed the slabs at a cutoff of 570 eV with the Γ point. rev-vdW-DF2, RPBE-D3, HSE06-D3 and ωB97M-V are self-consistent single points on those structures, at 510 eV (570 for ωB97M-V). D3 is the dftd3 library's, with zero damping for RPBE and Becke–Johnson damping for HSE06. The free adsorbate is in a box, at Γ, relaxed from a conformer that the learned potential OrbMol chose. The DFT code's cutoffs are the middle of a smooth edge, and its single points have its search for lower electronic states. The slab's runs have no spin, and that with the adsorbate was tested for a magnetic state."}, "known_errors": {"beyond DFT": "This sort of face and adsorbate is unchecked against measurements. Against 14 measured energies of small molecules on hydroxylated silica, CCSD(T)-corrected erred by 0.43 eV (79%) on average, nearly all by binding too strongly, which missed our marks; r²SCAN+rVV10 erred by 0.51 eV (95%) in the same cases. All but one set a powder against the best site of one patch of glass, which is a hollow or a strained Si. In tests of convergence alone, a finer mesh or a higher response cutoff moved the RPA by 0.01 eV (1%) on average. A larger cluster moved the corrected value by 0.01 eV (1%). It also keeps the difference between RPA+rSE in plane waves and in Gaussians, which was 0.02 eV (2%) on average and 0.09 eV at most.", "the functionals": "Against 14 measured energies of small molecules on hydroxylated silica, r²SCAN+rVV10 failed our check. It missed them by 0.51 eV on average (95% of their mean), mostly binding too strongly, and changes between like cases by 0.30 eV (326%). The other methods' errors in the energies were 83% in rev-vdW-DF2, 78% in RPBE-D3, 101% in HSE06-D3 and 93% in ωB97M-V. All but one of those cases set a powder against the best site of a small patch of glass, which has deep hollows and strained Si. They leave out additions across a Si–O bond, by a rule made after the first results. On quartz, the one crystal, r²SCAN+rVV10's error was 5%. None of those adsorbates had Al. In 76 adsorptions of molecules on silicon and, less often, its oxide and nitride, mostly weak ones, the mean differences from our values corrected to CCSD(T) were 8% (0.05 eV) for r²SCAN+rVV10, 10% for rev-vdW-DF2, 12% for ωB97M-V, 15% for RPBE-D3 and 17% for HSE06-D3. In 70 random cases, two searches that were at least as thorough as this one differed by over 0.05 eV in five (by up to 1.2 eV, or about 50%), and in a sixth only one of them found a minimum with the molecule whole. So a lower structure is missed in a few per cent or more. In 25 cases, 1.3 to 2 times the area moved the energy by 0.02 eV on average (1%), and 0.19 at most. In 27 cases on nine crystalline faces, a slab half as thick again moved it by 0.01 eV on average (1%) and 0.08 at most, but on rutile TiO₂(110) the thickness moved it by up to 0.3 eV (12%)."}, "notes": ["The energies count from a single molecule, but its vapour can be largely dimers or larger clusters, from which it would bind less strongly."], "adsorption_energy_eV": {"CCSD(T)-corrected": -0.89, "RPA+rSE": -0.92, "RPA": -0.76, "r²SCAN+rVV10": -1.05, "rev-vdW-DF2": -0.83, "RPBE-D3": -0.71, "HSE06-D3": -1.01, "ωB97M-V": -0.99}, "agreement": "All the methods agree on the sign.", "by_how_much_each_binds_more_than_that_CCSD(T)_value_percent": {"RPA+rSE": 3, "RPA": -15, "r²SCAN+rVV10": 18, "rev-vdW-DF2": -7, "RPBE-D3": -20, "HSE06-D3": 13, "ωB97M-V": 11}, "parts_of_RPA+rSE_eV": {"without_correlation": 0.19, "RPA_correlation": -0.95, "single_excitations": -0.16}, "the_cluster": {"adsorption_energy_on_it_alone_eV": {"r²SCAN+rVV10": -0.86, "ωB97M-V": -0.78, "Hartree–Fock": -0.03, "MP2": -0.73, "RPA": -0.61, "RPA+rSE": -0.77, "CCSD(T)": -0.74}, "the_slab's_CCSD(T)_value_with_r²SCAN+rVV10_in_place_of_RPA+rSE_eV": -0.93, "whole_counterpoise_correction_of_extrapolated_MP2_eV": 0.019, "largest_T1_diagnostic": 0.012, "structure": {"about": "In Å, with z along the outward normal. The cluster's last 10 H are its caps.", "adsorbate": ["Al 0.00 0.00 0.00", "C -1.68 -0.46 0.91", "H -1.58 -0.46 2.00", "H -2.04 -1.46 0.64", "H -2.48 0.25 0.67", "C 0.64 1.87 0.09", "H -0.16 2.56 0.41", "H 1.03 2.27 -0.85", "H 1.45 1.98 0.82", "C 1.42 -1.42 0.05", "H 2.35 -1.17 0.57", "H 0.98 -2.24 0.63", "H 1.69 -1.86 -0.91"], "cluster": ["Si 1.73 -1.90 -4.59", "Si 0.78 2.80 -4.59", "O -1.84 0.74 -4.15", "O 2.76 -0.81 -4.01", "O 1.85 3.87 -4.04", "O 1.26 -2.78 -3.32", "O 0.31 1.92 -3.31", "Si -0.01 -3.66 -2.85", "Si -1.02 1.16 -2.82", "Si 3.78 -0.49 -2.79", "Si 2.79 4.29 -2.79", "O -0.98 -2.70 -1.94", "O -1.94 2.15 -1.91", "O 3.05 0.48 -1.70", "O 1.88 5.21 -1.79", "H -1.92 -2.94 -1.90", "H -2.89 1.92 -1.86", "H 2.45 0.09 -1.05", "H 0.94 4.99 -1.74", "O -0.56 -0.13 -1.91", "O -1.07 4.67 -2.10", "O 4.51 -1.77 -2.12", "O 3.59 3.07 -2.08", "H -0.82 -1.08 -2.07", "H -1.50 3.81 -1.91", "H 4.08 -2.63 -1.92", "H 3.22 2.20 -1.83", "H 2.39 -2.74 -5.62", "H 0.53 -1.29 -5.21", "H 1.44 1.97 -5.63", "H -0.40 3.45 -5.20", "H -2.48 0.09 -4.44", "H -0.81 -4.02 -4.05", "H 0.62 -4.79 -2.11", "H 4.91 0.31 -3.32", "H 3.91 5.13 -3.29", "H -1.51 5.41 -2.53"]}}, "run_times": ["r²SCAN+rVV10 and ωB97M-V on capped clusters or the free adsorbate, in a quadruple-zeta basis, in the DFT code (50 atoms): 9 s on one H200.", "r²SCAN+rVV10 and ωB97M-V on capped clusters or the free adsorbate, in a quadruple-zeta basis, in the DFT code (13 atoms): 4 s on 16 vCPUs (AMD EPYC).", "MP2 on capped clusters or the adsorbate, in triple- and quadruple-zeta bases, in the DFT code (50 atoms): 172 s on one H100.", "MP2 on capped clusters or the adsorbate, in triple- and quadruple-zeta bases, in the DFT code (13 atoms): 5 s on 16 vCPUs (AMD EPYC).", "the RPA on PBEsol's orbitals, for capped clusters or the adsorbate, in triple- and quadruple-zeta bases, in the DFT code (50 atoms): 158 s on one H100.", "the RPA on PBEsol's orbitals, for capped clusters or the adsorbate, in triple- and quadruple-zeta bases, in the DFT code (13 atoms): 6 s on 16 vCPUs (AMD EPYC).", "CCSD(T) on capped clusters or the free adsorbate, in a triple-zeta basis, in the DFT code (50 atoms): 41 s on one H200.", "CCSD(T) on capped clusters or the free adsorbate, in a triple-zeta basis, in the DFT code (13 atoms): 8 s on 16 vCPUs (AMD EPYC).", "the RPA on PBEsol's orbitals, in the DFT code (160 atoms): 78 s on one H200.", "the RPA on PBEsol's orbitals, in the DFT code (147 atoms): 77 s on one H100.", "the RPA on PBEsol's orbitals, for the free adsorbate, in the DFT code (13 atoms): 27 s on one H100."]}